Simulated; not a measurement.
{"formula": "Ni1.25Mg0.75GeO4", "space_group": "Fd-3m", "property": "random alloy", "of": {"alloy": "(Ni1-xMgx)2GeO4", "x": 0.375}, "method": {"name": "r²SCAN+U (U = 2.4 eV on Ni) on a special quasirandom cell of 56 atoms, at 0 K and without the entropy of mixing; the gap is HSE06's without spin–orbit coupling, from that cell's highest filled level to its lowest empty one", "program": "The DFT code, and icet 4.0 for the arrangement", "known_error": "In our tests on 44 magnetic insulators of 3d metals, HSE06 missed the measured gap, mostly an edge of absorption, by 0.7 eV on average, and was usually too wide."}, "notes": ["The gap is that of one small arrangement, whose outermost levels may lie on a few atoms, so it can differ in a larger cell.", "r²SCAN+U can choose the wrong magnetic order for an end member, or give one to a crystal that really has none.", "The distances are means over each shared site's 6 nearest atoms.", "The formation energy is relative to hcp Mg, Ni's fitted energy, diamond Ge and O₂'s fitted energy."], "structure": {"origin_choice": 2, "cell": {"a": 8.24}, "sites": [[{"Ni": 0.625, "Mg": 0.375}, "16c", 0, 0, 0], ["Ge", "8b", 0.375, 0.375, 0.375], ["O", "32e", 0.2503, 0.2503, 0.2503]], "relaxed_in": "r²SCAN+U", "starting_structure": "one between the relaxed Ni2GeO4 and Mg2GeO4, both begun in the structure of Ni2GeO4, which is a calculated one from the Materials Project"}, "values": {"band_gap_eV": 4.09, "mixing_energy_meV_per_atom": -5.8, "interaction_parameter_eV_per_shared_site": -0.087, "formation_energy_eV_per_atom": -1.993, "net_spin_moment_μB_per_atom": 0.0, "mean_sizes_of_spin_moments_in_atomic_spheres_μB": {"Ni": 1.7}, "density_g_per_cm3": 5.42, "volume_Å3_per_atom": 9.99, "volume_above_vegards_law_percent": -0.1, "mean_nearest_neighbour_distances_Å": {"Ni–O": 2.06, "Mg–O": 2.06}}, "ground_state": {"method": "r²SCAN+U", "program": "dft", "energy_above_hull_meV_per_atom": 1}, "notes_on_the_results": {"notes": ["Among measured and predicted phases the hull is of MgNiGeO4 (Imma) and Ni2GeO4 (Fd-3m), and lies 7 meV per atom below the end members in this structure, from which the mixing energy is taken.", "The cell's spins were started in the antiferromagnetic order that was found for Ni2GeO4. No other start was tried, so a lower state may exist, and a real alloy's spins may be disordered. The mixing energy is taken from each end member's own lowest state, which for Mg2GeO4 has no moments.", "The search for the arrangement kept half of the Mg atoms on the sites of each direction of spin, as a random alloy has them on average.", "The structure is the supercell's average, in Ni2GeO4's symmetry, and the atoms lie up to 0.02 Å from its sites. A learned potential took the relaxation's first steps, and DFT finished it."]}, "run_times": {"this_property": ["r²SCAN+U single point, 10 runs: from 4 s (14 atoms, 4×4×4 k-mesh, spin-polarised) to 78 s (28 atoms, 216 k-points, spin-polarised) on 4 vCPUs, summing to 3.8 min.", "r²SCAN+U single point (56 atoms, 96 k-points, spin-polarised): 7.3 min on 16 vCPUs (Intel Xeon).", "r²SCAN+U relaxation (14 atoms, 4×4×4 k-mesh, spin-polarised, 5 steps): 8 s on 4 vCPUs (Intel Xeon 6975P-C).", "r²SCAN+U relaxation (56 atoms, 3×3×3 k-mesh, spin-polarised, 4 steps): 4.2 min on 16 vCPUs (Intel Xeon).", "r²SCAN+U single point with band energies (28 atoms, 216 k-points, bands at 64 k-points, spin-polarised): 4 s on one H100 GPU.", "r²SCAN+U single point with band energies (28 atoms, 216 k-points, bands at 6 k-points, spin-polarised): 54 s on 4 vCPUs (AMD EPYC 9R45).", "r²SCAN+U single point with band energies, 2 runs (56 atoms, 96 k-points, spin-polarised): 10 min (bands at 96 k-points) and 14 min (bands at 7 k-points) on 16 vCPUs (Intel Xeon).", "The learned potential PET-MAD, first guess at the structure, which DFT may not use (14 atoms): 11 s on 4 vCPUs (AMD EPYC).", "r²SCAN single point, 3 runs (14 atoms): from 8 s (4×4×4 k-mesh, spin-polarised) to 11 s (7×7×7 k-mesh) on 4 vCPUs (Intel Xeon), summing to 28 s.", "r²SCAN relaxation, 2 runs (14 atoms, 4×4×4 k-mesh): 8 s (4 steps) and 9 s (6 steps) on 4 vCPUs (Intel Xeon).", "r²SCAN single point with band energies, 2 runs (14 atoms, 7×7×7 k-mesh): 7 s (bands at 2 k-points) and 11 s (bands at 32 k-points) on 4 vCPUs (Intel Xeon).", "The learned potential PET-OMat, relaxations of the shaken end members, with the choice of their supercell (56 atoms): 30 s on 4 vCPUs (AMD EPYC).", "icet and the learned potential PET-OMat, search for a special quasirandom structure, and its relaxation to start DFT from, 2 runs (56 atoms): 32 to 34 s each on 4 vCPUs (AMD EPYC).", "HSE06 single point (56 atoms, 12 k-points, spin-polarised): 2.5 min on 16 vCPUs (Intel Xeon).", "Together these used 11 vCPU-hours and 4 s of an H100.", "Its runs, timed or not, include those on its pure end members."]}}